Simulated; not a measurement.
{"formula": "PdGeSe3", "space_group": "C2/m", "property": "band gap under pressure", "method": {"name": "r²SCAN+rVV10, from cells of slightly less and more volume with the shape and atoms relaxed, at 0 K", "program": "dft", "known_error": "In our tests of r²SCAN on nine mostly stiff crystals without moments, the gap's dE/d ln V was on average 1.0 eV from the measured one and its dE/dP 7 meV per GPa, though a soft crystal's error per GPa can be many times that."}, "notes": ["Its molecules, chains or layers are only weakly bound to one another, so the modulus, and any slope per GPa, is rough."], "caution": "The crystal's structure or ground state is in some doubt; see the notes after the results.", "values": {"gap_slope_with_pressure_meV_per_GPa": -148, "gap_slope_with_log_volume_eV": 3.31, "least_direct_gap_slope_with_log_volume_eV": 2.93, "hydrostatic_bulk_modulus_GPa": 22.4}, "structure": {"cell": {"a": 14.754, "b": 3.635, "c": 9.47, "beta": 105.66}, "sites": [["Pd", "4i", 0.1146, 0, 0.4709], ["Ge", "4i", 0.4139, 0, 0.1922], ["Se", "4i", 0.1306, 0, 0.9727], ["Se", "4i", 0.3179, 0, 0.3577], ["Se", "4i", 0.42, 0, 0.7094]], "relaxed_in": "r²SCAN+rVV10", "starting_structure": "a calculated one from the Open Quantum Materials Database"}, "ground_state": {"method": "r²SCAN+rVV10", "program": "dft", "energy_above_hull_meV_per_atom": 0, "band_gap_eV": 0.96, "magnetic_order": "none"}, "notes_on_the_results": {"notes": ["With 2% less and more volume (steps of 0.02 in ln V), and the shape and atoms relaxed, the pressure changes by +0.50 and −0.40 GPa, which is a bulk modulus of 22.4 GPa. Each 1% of volume changes a by 0.44%, b by 0.06% and c by 0.50%, and the angles too.", "The r²SCAN+rVV10 gap changes by −65 meV when squeezed and by +67 meV when stretched, so dE/d ln V is 3.31 eV and dE/dP is −147.5 meV per GPa.", "The least direct gap changes by −57 meV when squeezed and by +60 meV when stretched, so its dE/d ln V is 2.93 eV and its dE/dP is −130.4 meV per GPa.", "The remaining notes are on the crystal's structure and ground state.", "The crystal's relaxation moved far from the starting structure.", "At its size, the gap in r²SCAN+rVV10 is typically 20 to 40% too narrow, by our tests, and can be under half the real one."]}, "run_times": {"this_property": ["r²SCAN+rVV10 relaxation in a fixed cell, 9 runs (10 atoms, 180 k-points): from 15 s (1 step) to 37 s (6 steps) on 16 vCPUs (AMD EPYC), summing to 4.0 min.", "r²SCAN+rVV10 single point with band energies, 3 runs (10 atoms, bands at 51 k-points): from 9 s to 12 s (both of those: 60 k-points) on 16 vCPUs (AMD EPYC), summing to 31 s.", "Together these used 73 vCPU-minutes."]}}